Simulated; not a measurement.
{"formula": "CaPd2", "space_group": "Fd-3m", "property": "surface energy and work function", "of": {"face": "(1 0 0)", "termination": "half a plane of Pd, with Ca at 0.96 Å beneath it as cut"}, "method": {"name": "r²SCAN on a slab", "program": "dft", "known_error": "In our r²SCAN tests, work functions were 0.2 eV too low on average and up to 0.7 (37 faces of 16 crystals), and five elements' mean surface energies within 21% of measurement; compounds' are untested."}, "notes": ["The surface stress is rough: in our test on one face of a metal, it went from 0.8 to 1.9 N/m with the mesh and the thickness.", "The cut leaves half of one plane on each side, and a face that ends in a whole plane can have very different values.", "The cut breaks 34.0 Ca–Pd (3.18 Å), 13.6 Pd–Pd (2.71 Å) and 6.8 Ca–Ca (3.32 Å) bonds per nm², for the two new faces together.", "The slab is bare and stoichiometric. A learned potential (PET-OMat) chose its cut and starting positions, from which r²SCAN relaxed it. A reconstruction may have been missed, and no other thickness was tried."], "caution": "The crystal's structure or ground state is in some doubt; see the notes after the results.", "values": {"surface_energy_J_per_m2": 1.29, "work_function_eV": 3.52, "tensile_surface_stress_averaged_over_directions_N_per_m": 1.3, "outer_atoms_move_out_from_slab_middle_A": {"Pd": -0.17}}, "structure": {"origin_choice": 2, "cell": {"a": 7.668}, "sites": [["Ca", "8a", 0.125, 0.125, 0.125], ["Pd", "16d", 0.5, 0.5, 0.5]], "relaxed_in": "r²SCAN", "starting_structure": "a calculated one from the Materials Project", "slab": {"atoms": 48, "thickness_A": 15.3, "surface_cell": {"a": 5.42, "b": 10.84, "gamma": 90.0}}}, "ground_state": {"method": "r²SCAN", "program": "dft", "energy_above_hull_meV_per_atom": 0, "magnetic_order": "none"}, "notes_on_the_results": {"notes": ["Another cut of this face gives 1.33 J/m², as the mean of its two sides.", "Another cut of this face gives 1.23 J/m².", "The remaining notes are on the crystal's structure and ground state.", "Learned potentials relaxed some other structures of this formula and put them higher, and DFT didn't calculate them, so one may still be lower."]}, "run_times": {"this_property": ["The learned potential PET-OMat, first guess at the structure, which DFT may not use (6 atoms): 8 s on 4 vCPUs (AMD EPYC).", "The learned potential PET-OMat, screening and relaxations of candidate slabs, 3 runs (at most 112 atoms): from 33 s (1 face) to 2.0 min (7 faces) on 16 vCPUs (AMD EPYC), summing to 3.2 min.", "r²SCAN relaxation in a fixed cell, 7 runs (cell with vacuum, 4 steps): from 21 s (24 atoms, 49 k-points) to 75 s (30 atoms, 35 k-points) on 16 vCPUs (AMD EPYC), summing to 5.4 min.", "r²SCAN single point, 10 runs: from 22 s (24 atoms, 100 k-points, cell with vacuum) to 81 s (30 atoms, 80 k-points, cell with vacuum) on 16 vCPUs (AMD EPYC), summing to 8.3 min.", "r²SCAN single point, 3 runs (6 atoms): from 25 s (1,500 k-points) to 46 s (1,920 k-points) on 4 vCPUs (AMD EPYC), summing to 1.9 min.", "Together these used 4.7 vCPU-hours.", "These runs were for 7 cuts of its faces together."]}}